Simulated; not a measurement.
{"formula": "VMnP", "space_group": "Pnma", "property": "Bader charges", "method": {"name": "r²SCAN, with Bader's analysis of the density", "program": "our DFT code", "known_error": "In our tests on over 100 crystals, our DFT code's and VASP's mean charges of an element differed by 0.01 e in the median, and by about 0.3 e at most, in perchlorates, where our DFT code's match a calculation with all the electrons."}, "notes": ["A Bader charge is not an oxidation state: in a salt it's usually smaller, and in an alloy it also counts how the atoms share the space.", "Our own script averages the atoms' charges, and gives any maximum of the density on a bond between two like atoms of a non-metal or metalloid to those atoms.", "Electrons between the atoms, as in an electride, count as an atom's unless the density has a maximum there.", "The remaining notes are on the crystal's structure and ground state.", "r²SCAN can give a metal moments that are too large, or that the real one lacks, and can choose the wrong order."], "values": {"mean_charges_e": {"V": 1.1, "Mn": 0.35, "P": -1.45}, "mean_basin_volumes_Å3": {"V": 9.8, "Mn": 10.3, "P": 15.8}}, "structure": {"cell": {"a": 5.968, "b": 3.367, "c": 7.138}, "sites": [["V", "4c", 0.0355, 0.25, 0.1641], ["Mn", "4c", 0.1417, 0.25, 0.5618], ["P", "4c", 0.2584, 0.25, 0.8649]], "relaxed_in": "r²SCAN", "starting_structure": "a calculated one from the Open Quantum Materials Database"}, "ground_state": {"method": "r²SCAN", "program": "our DFT code", "energy_above_hull_meV_per_atom": 0, "magnetic_order": "antiferromagnetic"}, "run_times": {"this_property": ["Our DFT code, r²SCAN single point with Bader charges (12 atoms, 600 k-points, spin-polarised): 68 s on 16 vCPUs (AMD EPYC)."]}}